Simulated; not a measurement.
{"formula": "Y3CoGa", "space_group": "C2/m", "property": "electric field gradients and quadrupole couplings", "method": {"name": "r²SCAN", "program": "dft", "known_error": "In our tests on 74 crystals, none a known magnet or with a U, 83 quadrupole couplings lay typically 10% from the measured ones, but small ones can be far off, and in four salts with nearly degenerate d orbitals Fe's Mössbauer splittings were mostly 1.6 to 3 times too large."}, "notes": ["The gradients are for atoms at rest. Vzz is the tensor's principal value of largest size. A coupling is the size of eQVzz/h, for the isotope's tabulated quadrupole moment Q (Stone, IAEA, INDC(NDS)-0833, 2021). A site's number counts its element's sites in the structure's order.", "The gradients are those of the magnetic state, whose order, uneven filling of the orbitals or slight distortion can give a site a gradient or an asymmetry that the structure's symmetry forbids. Where it makes a site's atoms differ, the largest is given. An NQR line leaves out the hyperfine field of that order, which would split it.", "The remaining notes are on the crystal's structure and ground state.", "r²SCAN puts the magnetic metals Cr, Fe and Co too low in energy beside many of their compounds, so one that has been made can seem unstable, most of all where that element is among its competing phases.", "r²SCAN can give a metal moments that are too large, or that the real one lacks, and can choose the wrong order."], "caution": "Some of these results are doubtful; see the notes after them.", "values": {"sites": {"Y1": {"Vzz_1e21_V_per_m2": 13.5, "asymmetry": 0.12}, "Y2": {"Vzz_1e21_V_per_m2": -1.21, "asymmetry": 0.77}, "Y3": {"Vzz_1e21_V_per_m2": -1.14, "asymmetry": 0.13}, "Co": {"Vzz_1e21_V_per_m2": -3.46, "asymmetry": 0.46, "isotope": "59Co", "quadrupole_coupling_size_MHz": 35.2, "highest_NQR_line_MHz": 7.36}, "Ga": {"Vzz_1e21_V_per_m2": -3.03, "asymmetry": 0.28, "Vzz_axis": "at 90° to its shortest bond (to Ga)", "isotope": "69Ga", "quadrupole_coupling_size_MHz": 12.5, "highest_NQR_line_MHz": 6.35}}}, "structure": {"cell": {"a": 10.065, "b": 6.299, "c": 8.437, "beta": 114.98}, "sites": [["Y", "4i", 0.0087, 0, 0.2286], ["Y", "4i", 0.2997, 0, 0.6634], ["Y", "4i", 0.3128, 0, 0.1432], ["Co", "4g", 0, 0.3213, 0], ["Ga", "4h", 0, 0.2951, 0.5]], "relaxed_in": "r²SCAN", "starting_structure": "a calculated one from the Alexandria database"}, "ground_state": {"method": "r²SCAN", "program": "dft", "energy_above_hull_meV_per_atom": 93, "magnetic_order": "antiferromagnetic"}, "notes_on_the_results": {"notes": ["By Löwdin's projections, Ga's p orbital along the axis of Vzz holds 0.93 electrons, and the two across it 0.87 each on average. These counts move charge from anions to cations, so they compare only between sites with like neighbours, and to about 0.03 electron. In our tests an imbalance of under 0.2 electron followed the gradient poorly.", "At Y1, Y2, Y3 and Co, a coarser mesh of k-points may change the gradient by up to a quarter, or by 0.04 × 10²¹ V/m² where it is small."]}, "run_times": {"this_property": ["r²SCAN single point with electric field gradients, 2 runs (20 atoms, spin-polarised): 2.5 min (200 k-points) and 4.4 min (400 k-points) on 16 vCPUs (AMD EPYC).", "r²SCAN single point (20 atoms, 200 k-points, spin-polarised): 2.7 min on 16 vCPUs (AMD EPYC).", "Together these used 2.6 vCPU-hours."]}}